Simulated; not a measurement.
{"formula": "UFeAl", "space_group": "Amm2", "property": "Bader charges", "method": {"name": "r²SCAN, with Bader's analysis of the density", "program": "our DFT code", "known_error": "In our tests on over 100 crystals, our DFT code's and VASP's mean charges of an element differed by 0.01 e in the median, and by about 0.3 e at most, in perchlorates, where our DFT code's match a calculation with all the electrons."}, "notes": ["Sites are numbered by element in the order of the structure's list, and are given only where an element's atoms differ by 0.05 e or more.", "A Bader charge is not an oxidation state: in a salt it's usually smaller, and in an alloy it also counts how the atoms share the space.", "Our own script averages the atoms' charges, and gives any maximum of the density on a bond between two like atoms of a non-metal or metalloid to those atoms.", "Electrons between the atoms, as in an electride, count as an atom's unless the density has a maximum there.", "The values leave out spin–orbit coupling.", "The remaining notes are on the crystal's structure and ground state.", "r²SCAN puts the magnetic metals Cr, Fe and Co too low in energy beside many of their compounds, so one that has been made can seem unstable, most of all where that element is among its competing phases.", "A partly filled 5f shell has several states in r²SCAN, and a calculation can end in one that is up to 0.1 eV per atom above the lowest, with another gap and another ranking of the magnetic orders. In our tests, r²SCAN's volumes for metals with moments on uranium ran from 4% too small to 7% too large. An order of the 5f electrons can distort a crystal far more here than it really does: in our tests it strained a cubic one by 3.5%.", "DFT can miss strong correlation in the 5f bands of uranium, so the real states at the Fermi level may be quite different.", "r²SCAN can give a metal moments that are too large, or that the real one lacks, and can choose the wrong order."], "caution": "The crystal's structure or ground state is in some doubt; see the notes after the results.", "values": {"mean_charges_e": {"U": 0.85, "Fe": -1.59, "Al": 0.74}, "charges_of_unlike_sites_e": {"U1": 0.76, "U2": 0.89, "Fe1": -2.08, "Fe2": -1.34, "Al1": 0.43, "Al2": 0.9}, "mean_basin_volumes_Å3": {"U": 21.3, "Fe": 19.0, "Al": 11.7}}, "structure": {"cell": {"a": 4.174, "b": 11.732, "c": 6.377}, "sites": [["U", "2a", 0, 0, 0], ["U", "4d", 0, 0.2142, 0.3818], ["Fe", "2a", 0, 0, 0.6681], ["Fe", "4e", 0.5, 0.1688, 0.1092], ["Al", "2b", 0.5, 0, 0.3691], ["Al", "4e", 0.5, 0.1198, 0.7144]], "relaxed_in": "r²SCAN", "starting_structure": "a calculated one from the Open Quantum Materials Database"}, "ground_state": {"method": "r²SCAN", "program": "our DFT code", "energy_above_hull_meV_per_atom": 117, "magnetic_order": "ferrimagnetic", "kind_of_order_is_decided_in_this_method": false}, "notes_on_the_results": {"notes": ["The remaining notes are on the crystal's structure and ground state.", "The crystal's relaxation moved far from the starting structure.", "The crystal's relaxation began in space group P-62m with 9 atoms in the primitive cell, and didn't keep that symmetry.", "The crystal lies 117 meV per atom above another structure of this formula, one from Alexandria in space group C2/m.", "The ground state's moments on uranium are the spins alone, without the orbital moments that spin–orbit coupling brings. The real moments on uranium, and their order, may be quite different, and in many such metals they vanish.", "The magnetic order is undecided, since the runs disagree on how the lowest states rank.", "Against the structure on which the magnetic orders were first compared, the lowest one's relaxation strains the crystal by up to 3.2% and shifts atoms by up to 0.41 Å."]}, "run_times": {"this_property": ["Our DFT code, r²SCAN single point with Bader charges (9 atoms, 576 k-points, spin-polarised): 1.9 min on 16 vCPUs (AMD EPYC)."]}}